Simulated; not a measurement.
{"property": "hyperfine couplings of a paramagnetic defect, as ESR and ENDOR would see them", "host": "silicon", "formula": "Si", "defect": "Au on a site of Si next to an interstitial F", "symbol": "Au_Si–F_i", "charge": -1, "spin_S": "1/2", "method": "Every coupling is calculated by DFT, and not measured, in the plane-wave PAW program VASP 6.6.1 (a patched build), with the tensors as in Szász, Hornos, Marsman and Gali (Phys. Rev. B 88, 075202). Each is under its method's name: the screened hybrid HSE06; DD-PBE0, an unscreened hybrid with a share of 1/ε∞ = 0.089 of exact exchange (with ε∞ from HSE06 in our DFT code); the meta-GGA r²SCAN; or the GGA PBEsol. With less exact exchange a trapped carrier tends to spread further. The cell has 216 sites, on r²SCAN's lattice from our DFT code, with the Γ point alone, a cutoff of 400 eV and the PAW files Au, F and Si_GW. The starting structure and the spin came from an earlier search over sites, shapes and spins, in r²SCAN and HSE06 in our DFT code. HSE06 relaxed it at that spin, aiming at forces under 0.05 eV/Å. Each method was then made self-consistent at that one structure and spin, from HSE06's orbitals. To show the one k-point's error, which is probably smaller in the hybrids, PBEsol was also run on a 2×2×2 Monkhorst–Pack mesh. The contact term includes VASP's perturbative term for the core's polarisation at Au and F, which VASP finds with a GGA's potential in every method. It leaves out the frozen core's polarisation at Si. No quadrupole coupling is given for Au, as the field gradient there depends too much on the PAW file or on spin–orbit coupling. The calculation is scalar-relativistic, with no spin–orbit coupling, and so has no g shift and no orbital term. It has no vibrations either. Nuclear spins, moments and abundances are from EasySpin's table, after Stone (IAEA INDC(NDS)-0658 and 0650).", "lab_check": "For transition-metal guests' own nuclei, the method missed its check against 28 measured couplings: HSE06's median error in a coupling's size was 39%, with 8 within 30%. DD-PBE0's was 39%, r²SCAN's 51% and PBEsol's 48%. Even the 16 d³ and d⁵ ions of V to Fe, which have little orbital moment, were all too small in size in HSE06, by 30 to 57%. The 5 d⁷ and d⁸ ions of Co, Ni and Cu, whose orbital term is left out, were all too large, by 15 to 216%. For nuclei other than transition-metal guests' own, the method passed its check against 73 measured couplings of 45 centres: HSE06's median error in a coupling's size was 7%, with 65 within 30%. DD-PBE0's was 7%, r²SCAN's 10% and PBEsol's 19%. HSE06's median error in 16 measured quadrupole couplings' sizes was 8%, and 58 of 71 centres had the point group of their source's model. Signs weren't checked, and many of the measured values were read from abstracts or from others' tables. Another 8 measured centres have no finished calculation.", "known_error": "In tests in HSE06 on a few centres, the largest coupling of the atom with the most spin changed by up to 7% in a cell twice as large (5 centres, in SiC, AlN, Si₃N₄ and HfO₂), by up to 3% with a higher cutoff and finer grids (9 centres), and by under 1% when relaxed further (10). In the first two of those tests, weaker couplings changed by up to 11% and 6%. All of those were at the Γ point. For five more centres in smaller cells of InGaZnO₄, In₂O₃ and ZnO, three of them at a mean-value point, the higher cutoff and finer grids changed none by over 4%. In narrower gaps the spin reaches further, and the errors are larger: for Se⁺ in Si, in PBEsol, 512 sites on a mesh changed the nearest Si's coupling by about 20%, and a weaker one by over a factor of two. Each PAW file was tested on a few small radicals or free ions, against all-electron X2C in PySCF in the same functional, with the coupling's operator by our own code. Each isotope below has VASP's error in a for the worst test with s-like spin, and for the worst with pure p or d spin, whose a comes from polarisation alone, where there was such a test. Those errors are percentages of the all-electron HSE06 value, and a positive one lies on the side away from zero. With p or d spin, much of r²SCAN's and PBEsol's difference from HSE06 in a is this error in the core's treatment, so b and the atoms' spins compare the functionals more fairly. The field gradients weren't tested in that way. Quadrupole couplings of B, Zn, Ga, Ge and In may be somewhat off. Searching 61 defects again, with three times the random moves, found a lower state at 7 of their 183 stable charges (4%).", "definitions": "Couplings are for H = S·A·I, with the state's whole spin S, and include the sign of the isotope's magnetic moment. The isotropic part a is the contact term. The axial part b is half of the dipolar principal value of largest size, so an axial tensor has a + 2b along its axis and a − b across it. At g = 2, 28.0 MHz splits a line by 1 mT. Vzz is the electric field gradient's principal value of largest size, and η is |Vxx − Vyy|/|Vzz|. In the methods other than HSE06, b and Vzz are from the principal values whose axes lie nearest to HSE06's. An atom's spin is the net spin, in electrons, of all the space that is nearer to it than to any other atom, so a vacancy's is shared among its neighbours. The parts by angular momentum are those within its PAW sphere, which misses much of a diffuse orbital and can take in some of a neighbour's. Places are in Å from the defect's middle. They and the axes are in the Cartesian frame of the primitive cell below. A small v is a vacancy.", "notes": ["In PBEsol the spin has clearly less symmetry than the point group given, so the values there are means over unlike nuclei or directions.", "In PBEsol the largest coupling of the atom with the most spin differs between the one k-point and the mesh by 24% of the larger, so the other methods' values may be rough too.", "Spin lies in the d shell of Au. Except in high-spin d⁵ and octahedral d³, the missing orbital term can change its couplings by up to a factor of three, or even their sign."], "structure_in_HSE06": {"in_words": "One F lies between the sites, with 1 Si at 1.63 Å. One Au lies 0.98 Å from a 4-fold site of Si, with 3 Si at 2.34 to 2.43 Å and 1 F at 2.47 Å. Those two atoms are 2.47 Å apart.", "atoms_as_element_x_y_z_spin": ["F 1.05 -0.47 -0.45 0.01", "Au -1.05 0.47 0.45 0.17", "Si 1.39 -1.58 -1.60 0.00", "Si -1.76 1.56 -1.50 0.06", "Si -1.79 -1.48 1.52 0.06", "Si 0.96 1.46 1.39 0.27", "Si 2.53 -2.89 -0.05 0.00", "Si 2.52 -0.02 -2.91 0.00", "Si -3.12 -0.03 2.76 0.00", "Si -3.11 2.78 -0.05 0.00"]}, "spin_on_all_atoms_by_element": {"HSE06": {"Au": 0.17, "F": 0.01, "Si": 0.82}, "DD-PBE0": {"Au": 0.15, "F": 0.01, "Si": 0.83}, "r²SCAN": {"Au": 0.15, "F": 0.01, "Si": 0.83}, "PBEsol": {"Au": 0.12, "F": 0.01, "Si": 0.87}, "PBEsol on the mesh": {"Au": 0.14, "F": 0.01, "Si": 0.85}}, "isotopes": {"¹⁹F": {"I": "1/2", "γ/2π_MHz/T": 40.078, "natural_abundance_percent": 100.0, "tests_on_radicals": {"with s-like spin": {"all_electron_a_in_HSE06_MHz": 999, "VASP's_error_percent": {"HSE06": -1, "r²SCAN": 7, "PBEsol": 0}}, "with pure p spin": {"all_electron_a_in_HSE06_MHz": 153, "VASP's_error_percent": {"HSE06": 32, "r²SCAN": 205, "PBEsol": 59}}, "VASP's_error_in_b_in_HSE06_percent": 1}}, "¹⁹⁷Au": {"I": "3/2", "γ/2π_MHz/T": 0.741, "Q_barn": 0.547, "natural_abundance_percent": 100.0, "tests_on_radicals": {"with pure d spin": {"all_electron_a_in_HSE06_MHz": -179, "VASP's_error_percent": {"HSE06": -9, "PBEsol": 14}}, "with s-like spin": {"all_electron_a_in_HSE06_MHz": 2786, "VASP's_error_percent": {"HSE06": 5, "r²SCAN": 8, "PBEsol": 12}}, "VASP's_error_in_b_in_HSE06_percent": 25}}, "²⁹Si": {"I": "1/2", "γ/2π_MHz/T": -8.465, "natural_abundance_percent": 4.6832, "tests_on_radicals": {"with s-like spin": {"all_electron_a_in_HSE06_MHz": -416, "VASP's_error_percent": {"HSE06": 1, "r²SCAN": -5, "PBEsol": 2}}, "with pure p spin": {"all_electron_a_in_HSE06_MHz": -145, "VASP's_error_percent": {"HSE06": 3, "r²SCAN": -15, "PBEsol": 8}}, "VASP's_error_in_b_in_HSE06_percent": -1}}}, "about_the_shells": "No symmetry was imposed on the runs. The approximate point group has those of the crystal's operations that keep the nearby atoms within 0.07 Å (0.2 Å in a flexible network, if its bonds match), and the main spins and their couplings within 15%, in HSE06 or on a mesh if one was run. Spins and tensors are averaged over it, since the supercell and its k-point often have less symmetry than the defect. Where they split like nuclei by more than that, the group found is too low. A shell is the nuclei of one element that lie about as far from the defect's middle and whose principal values match within about 5% of the largest, by symmetry or by chance. Its values are their mean, and its place, neighbours and axis are those of one of them. Only the defect's own atoms, those with the most spin and the most strongly coupled are given, and none that lies nearly as close to the defect's image in the next cell. The values are for one frozen structure, whose spin can be gathered on fewer atoms than ESR finds. A real centre that hops or tunnels between like distortions shows their average, and one on another of the host's sites may differ.", "approximate_point_group": "Cs", "shells": [{"nucleus": "¹⁹F", "count": 1, "role": "the defect's own", "caution": "Some of these results are doubtful; see the notes after them.", "place_Å": "1.05 -0.47 -0.45", "from_the_nearest_atom_with_the_most_spin_Å": 2.67, "neighbours": "1 Si at 1.63 Å", "spin_on_each_atom": {"HSE06": 0.015, "DD-PBE0": 0.013, "r²SCAN": 0.013, "PBEsol": 0.009, "PBEsol on the mesh": 0.012}, "spin_in_its_sphere_in_HSE06": {"s": 0.001, "p": 0.003}, "isotropic_a_MHz": {"HSE06": 64.2, "DD-PBE0": 53.6, "r²SCAN": 64.6, "PBEsol": 30.6, "PBEsol on the mesh": 52.1}, "core's_part_of_a_in_HSE06_MHz": -4.03, "axial_b_MHz": {"HSE06": 8.71, "DD-PBE0": 7.02, "r²SCAN": 7.75, "PBEsol": 4.7, "PBEsol on the mesh": 7.29}, "principal_values_in_HSE06_MHz": [81.6, 55.5, 55.4], "axis_of_b_in_HSE06": "-0.21 0.69 0.69", "notes_on_the_results": {"caution": ["Between the one k-point and the mesh, PBEsol differs by over a third in this shell's largest hyperfine coupling, so every method is rough there."]}}, {"nucleus": "¹⁹⁷Au", "count": 1, "role": "the defect's own", "place_Å": "-1.05 0.47 0.45", "from_the_nearest_atom_with_the_most_spin_Å": 2.43, "neighbours": "3 Si at 2.34 to 2.43 Å and 1 F at 2.47 Å", "spin_on_each_atom": {"HSE06": 0.168, "DD-PBE0": 0.152, "r²SCAN": 0.153, "PBEsol": 0.119, "PBEsol on the mesh": 0.14}, "spin_in_its_sphere_in_HSE06": {"s": -0.004, "p": 0.079, "d": 0.035}, "isotropic_a_MHz": {"HSE06": -46.4, "DD-PBE0": -29.2, "r²SCAN": -47.1, "PBEsol": -9.05, "PBEsol on the mesh": -12.2}, "core's_part_of_a_in_HSE06_MHz": -3.98, "axial_b_MHz": {"HSE06": 18.4, "DD-PBE0": 16.4, "r²SCAN": 17.0, "PBEsol": 12.6, "PBEsol on the mesh": 14.5}, "principal_values_in_HSE06_MHz": [-67.8, -61.9, -9.58], "axis_of_b_in_HSE06": "0.79 0.44 0.44"}, {"nucleus": "²⁹Si", "count": 1, "role": "the one with the most spin in HSE06", "place_Å": "0.96 1.46 1.39", "neighbours": "3 Si at 2.32 to 2.36 Å and 1 Au at 2.43 Å", "spin_on_each_atom": {"HSE06": 0.27, "DD-PBE0": 0.233, "r²SCAN": 0.251, "PBEsol": 0.168, "PBEsol on the mesh": 0.205}, "spin_in_its_sphere_in_HSE06": {"s": 0.024, "p": 0.104}, "isotropic_a_MHz": {"HSE06": -201, "DD-PBE0": -164, "r²SCAN": -190, "PBEsol": -111, "PBEsol on the mesh": -150}, "axial_b_MHz": {"HSE06": -33.0, "DD-PBE0": -28.7, "r²SCAN": -30.5, "PBEsol": -20.9, "PBEsol on the mesh": -24.9}, "principal_values_in_HSE06_MHz": [-267, -169, -167], "axis_of_b_in_HSE06": "0.63 0.55 0.55"}, {"nucleus": "²⁹Si", "count": 1, "place_Å": "1.01 4.12 4.09", "from_the_nearest_atom_with_the_most_spin_Å": 3.79, "neighbours": "4 Si at 2.35 to 2.36 Å", "spin_on_each_atom": {"HSE06": 0.033, "DD-PBE0": 0.033, "r²SCAN": 0.034, "PBEsol": 0.031, "PBEsol on the mesh": 0.032}, "spin_in_its_sphere_in_HSE06": {"s": 0.003, "p": 0.011, "d": 0.001}, "isotropic_a_MHz": {"HSE06": -27.9, "DD-PBE0": -24.1, "r²SCAN": -27.1, "PBEsol": -18.9, "PBEsol on the mesh": -27.5}, "axial_b_MHz": {"HSE06": -3.85, "DD-PBE0": -3.75, "r²SCAN": -3.86, "PBEsol": -3.39, "PBEsol on the mesh": -3.5}, "principal_values_in_HSE06_MHz": [-35.6, -24.5, -23.6], "axis_of_b_in_HSE06": "0.67 0.52 0.52"}, {"nucleus": "²⁹Si", "count": 2, "place_Å": "-3.04 0.05 -2.74", "from_the_nearest_atom_with_the_most_spin_Å": 5.93, "neighbours": "4 Si at 2.34 to 2.37 Å", "spin_on_each_atom": {"HSE06": 0.032, "DD-PBE0": 0.031, "r²SCAN": 0.031, "PBEsol": 0.028, "PBEsol on the mesh": 0.031}, "spin_in_its_sphere_in_HSE06": {"s": 0.003, "p": 0.008, "d": 0.002}, "isotropic_a_MHz": {"HSE06": -27.4, "DD-PBE0": -25.6, "r²SCAN": -28.7, "PBEsol": -22.4, "PBEsol on the mesh": -29.3}, "axial_b_MHz": {"HSE06": -3.16, "DD-PBE0": -3.05, "r²SCAN": -3.12, "PBEsol": -2.65, "PBEsol on the mesh": -2.81}, "principal_values_in_HSE06_MHz": [-33.7, -24.6, -23.8], "axis_of_b_in_HSE06": "0.61 0.60 0.52"}, {"nucleus": "²⁹Si", "count": 2, "caution": "Some of these results are doubtful; see the notes after them.", "place_Å": "3.73 4.06 1.31", "from_the_nearest_atom_with_the_most_spin_Å": 3.8, "neighbours": "4 Si at 2.36 Å", "spin_on_each_atom": {"HSE06": 0.02, "DD-PBE0": 0.019, "r²SCAN": 0.019, "PBEsol": 0.016, "PBEsol on the mesh": 0.021}, "spin_in_its_sphere_in_HSE06": {"s": 0.002, "p": 0.006, "d": 0.001}, "isotropic_a_MHz": {"HSE06": -18.9, "DD-PBE0": -16.5, "r²SCAN": -19.4, "PBEsol": -11.4, "PBEsol on the mesh": -20.0}, "axial_b_MHz": {"HSE06": -2.38, "DD-PBE0": -2.23, "r²SCAN": -2.3, "PBEsol": -1.84, "PBEsol on the mesh": -2.12}, "principal_values_in_HSE06_MHz": [-23.7, -16.8, -16.3], "axis_of_b_in_HSE06": "0.53 0.62 0.58", "notes_on_the_results": {"caution": ["Between the one k-point and the mesh, PBEsol differs by over a third in this shell's largest hyperfine coupling, so every method is rough there."]}}, {"nucleus": "²⁹Si", "count": 2, "place_Å": "-1.79 -1.48 1.52", "from_the_nearest_atom_with_the_most_spin_Å": 4.03, "neighbours": "3 Si at 2.31 to 2.33 Å and 1 Au at 2.34 Å", "spin_on_each_atom": {"HSE06": 0.063, "DD-PBE0": 0.059, "r²SCAN": 0.059, "PBEsol": 0.049, "PBEsol on the mesh": 0.056}, "spin_in_its_sphere_in_HSE06": {"s": 0.001, "p": 0.018, "d": 0.004}, "isotropic_a_MHz": {"HSE06": -6.95, "DD-PBE0": -4.71, "r²SCAN": -4.79, "PBEsol": -4.39, "PBEsol on the mesh": -8.53}, "axial_b_MHz": {"HSE06": -6.29, "DD-PBE0": -5.75, "r²SCAN": -5.96, "PBEsol": -4.55, "PBEsol on the mesh": -5.17}, "principal_values_in_HSE06_MHz": [-19.5, -1.37, 0.04], "axis_of_b_in_HSE06": "0.55 0.65 -0.52"}, {"nucleus": "²⁹Si", "count": 2, "place_Å": "-4.44 -4.10 1.33", "from_the_nearest_atom_with_the_most_spin_Å": 7.75, "neighbours": "4 Si at 2.34 to 2.36 Å", "spin_on_each_atom": {"HSE06": 0.018, "DD-PBE0": 0.018, "r²SCAN": 0.019, "PBEsol": 0.017, "PBEsol on the mesh": 0.019}, "spin_in_its_sphere_in_HSE06": {"s": 0.002, "p": 0.006, "d": 0.001}, "isotropic_a_MHz": {"HSE06": -14.8, "DD-PBE0": -12.8, "r²SCAN": -14.9, "PBEsol": -10.3, "PBEsol on the mesh": -16.2}, "axial_b_MHz": {"HSE06": -2.07, "DD-PBE0": -2.01, "r²SCAN": -2.08, "PBEsol": -1.78, "PBEsol on the mesh": -1.84}, "principal_values_in_HSE06_MHz": [-19.0, -13.1, -12.5], "axis_of_b_in_HSE06": "0.62 0.54 -0.58"}], "agreement_between_methods": {"about": "Each is against HSE06. The overlap is 1 − Σ|s − s′|/Σ(|s| + |s′|) over all atoms, and is 1 where their spins are the same. The counts and the mean are over the shells above that have a principal value of 5 MHz or more in HSE06, and the mean is of the changes' sizes, in the principal value whose axis lies nearest to that of HSE06's largest.", "DD-PBE0": {"overlap_of_the_atoms'_spins": 0.93, "shells_with_the_same_sign_of_a": "8 of 8", "same_strongest_shell": true, "mean_change_in_the_largest_principal_value_percent": 15}, "r²SCAN": {"overlap_of_the_atoms'_spins": 0.94, "shells_with_the_same_sign_of_a": "8 of 8", "same_strongest_shell": true, "mean_change_in_the_largest_principal_value_percent": 4}, "PBEsol": {"overlap_of_the_atoms'_spins": 0.79, "shells_with_the_same_sign_of_a": "8 of 8", "same_strongest_shell": true, "mean_change_in_the_largest_principal_value_percent": 37}}, "host_crystal": {"space_group": "Fd-3m", "primitive_cell_Å": ["0.0000 2.7221 -2.7221", "-2.7221 -2.7221 0.0000", "0.0000 2.7221 2.7221"], "supercell_matrix": [[-3, -6, -3], [-3, 0, 3], [-3, 0, -3]], "nearest_image_Å": 16.3}, "run_times": ["a rough start in PBEsol or PBEsol+U, an HSE06 relaxation, and the couplings in HSE06 and then in the three other methods, and in PBEsol on a mesh, in VASP (217 atoms): 7,823 s on 32 vCPUs (Intel Xeon)."]}